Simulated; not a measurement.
{"series": "on α-cristobalite SiO₂(101) with 4.9 single silanols per nm²: first SiHL₃ binds at O–H and loses L as HL; and in this step H₂O₂ replaces the grafted group's L with OOH, releasing HL", "what_changes": "the ligand L", "about": "These values are gathered from the members' own records, and the series may have further members that aren't given here. A pair of members is compared in the methods that have both. The methods disagree on it if two put it in opposite orders, each by more than any stated margin, and it's otherwise too close to tell if one is within that margin. Signs are counted likewise. A percentage is null where the mean size is within the margin. Agreement between methods doesn't show that they're right.", "quantities": [{"quantity": "the adsorption energy, in eV", "methods_and_checks": ["Plane-wave PAW DFT on slabs in VASP 6.6.1, with no zero-point terms. A learned potential proposed the structures, r²SCAN+rVV10 converged them, and any other method is a single point on those. This sort of step missed our check against measurements. Against 4 measured apparent activation energies, of silanes with silica's OH and of water with Al–CH₃, with zero-point terms added, r²SCAN+rVV10 was off by 0.27 eV on average (31% of their mean size), and too low in 2. On the same structures the error was 0.26 eV (30%) in HSE06-D3(BJ), 0.28 eV (33%) in rev-vdW-DF2, 0.48 eV (56%) in RPBE. Of 5 differences over 0.3 eV between those cases, r²SCAN+rVV10 had the right sign in 3, and was off by 0.45 eV (55%) on average. One reference was measured in supercritical CO₂, and one is our slope through two measured rates. No barrier of a metal precursor, or on a nitride, was checked. As a rough test of energies, one molecule's ligand exchanges in r²SCAN+rVV10 released this share of a whole cycle's measured heat, which includes the film's condensation: 72% for Al₂O₃. These checks, and any counts of repeated searches, are from calculations in our DFT code, another code. On our DFT code's structures for 81 cases, VASP's barriers and energies differed from that code's by a mean 0.016 eV in r²SCAN+rVV10 (1.4% of their mean size), by 0.009 eV or less in HSE06-D3(BJ) and RPBE (under 1%), and by 0.031 eV in rev-vdW-DF2 (3%). In the 38 quickest of 64 cases that were repeated whole, r²SCAN+rVV10's values differed by a median 0.013 eV (1%). But three of those searches ended with another path or site, and had values up to fourfold, or 1.5 eV, apart. RPBE has no dispersion term, so can put a state that dispersion binds, as it does a large adsorbed molecule, far too high. The methods' agreement is therefore also counted without it. A value “on a cluster” is a hybrid's on the slab, corrected to the named method on a cluster that is cut from it, and so isn't independent of that hybrid's."], "members": [{"member": "Cl", "note": "Its own record lists a doubt.", "r²SCAN+rVV10": -0.67, "CCSD(T) on a cluster": -0.59, "HSE06-D3(BJ)": -0.61, "rev-vdW-DF2": -0.62, "RPBE": -0.15, "ωB97M-V on a cluster": -0.6}, {"member": "NMe₂", "note": "Its own record lists a doubt.", "r²SCAN+rVV10": -0.77, "CCSD(T) on a cluster": -0.67, "HSE06-D3(BJ)": -0.69, "rev-vdW-DF2": -0.69, "RPBE": -0.25, "ωB97M-V on a cluster": -0.67}], "agreement": {"margin": 0.03, "all methods but CCSD(T) on a cluster and RPBE and ωB97M-V on a cluster": {"on_each_member's_sign": {"agree": 2, "disagree": 0}, "on_each_pair's_order": {"agree": 1, "disagree": 0}}, "all methods": {"on_each_member's_sign": {"agree": 2, "disagree": 0}, "on_each_pair's_order": {"agree": 1, "disagree": 0}}, "HSE06-D3(BJ) against r²SCAN+rVV10": {"on_each_member's_sign": {"agree": 2, "disagree": 0}, "on_each_pair's_order": {"agree": 1, "disagree": 0}, "mean_difference": 0.07, "mean_absolute_difference_as_percent_of_the_mean_size": 9.7, "mean_absolute_difference_in_changes_between_members_as_percent_of_their_mean_size": 20.0}, "rev-vdW-DF2 against r²SCAN+rVV10": {"on_each_member's_sign": {"agree": 2, "disagree": 0}, "on_each_pair's_order": {"agree": 1, "disagree": 0}, "mean_difference": 0.065, "mean_absolute_difference_as_percent_of_the_mean_size": 9.0, "mean_absolute_difference_in_changes_between_members_as_percent_of_their_mean_size": 30.0}, "CCSD(T) on a cluster against r²SCAN+rVV10": {"on_each_member's_sign": {"agree": 2, "disagree": 0}, "on_each_pair's_order": {"agree": 1, "disagree": 0}, "mean_difference": 0.09, "mean_absolute_difference_as_percent_of_the_mean_size": 12.5, "mean_absolute_difference_in_changes_between_members_as_percent_of_their_mean_size": 20.0}, "RPBE against r²SCAN+rVV10": {"on_each_member's_sign": {"agree": 2, "disagree": 0}, "on_each_pair's_order": {"agree": 1, "disagree": 0}, "mean_difference": 0.52, "mean_absolute_difference_as_percent_of_the_mean_size": 72.2, "mean_absolute_difference_in_changes_between_members_as_percent_of_their_mean_size": 0.0}, "ωB97M-V on a cluster against r²SCAN+rVV10": {"on_each_member's_sign": {"agree": 2, "disagree": 0}, "on_each_pair's_order": {"agree": 1, "disagree": 0}, "mean_difference": 0.085, "mean_absolute_difference_as_percent_of_the_mean_size": 11.8, "mean_absolute_difference_in_changes_between_members_as_percent_of_their_mean_size": 30.0}}}, {"quantity": "the reaction energy, in eV", "methods_and_checks": ["Plane-wave PAW DFT on slabs in VASP 6.6.1, with no zero-point terms. A learned potential proposed the structures, r²SCAN+rVV10 converged them, and any other method is a single point on those. This sort of step missed our check against measurements. Against 4 measured apparent activation energies, of silanes with silica's OH and of water with Al–CH₃, with zero-point terms added, r²SCAN+rVV10 was off by 0.27 eV on average (31% of their mean size), and too low in 2. On the same structures the error was 0.26 eV (30%) in HSE06-D3(BJ), 0.28 eV (33%) in rev-vdW-DF2, 0.48 eV (56%) in RPBE. Of 5 differences over 0.3 eV between those cases, r²SCAN+rVV10 had the right sign in 3, and was off by 0.45 eV (55%) on average. One reference was measured in supercritical CO₂, and one is our slope through two measured rates. No barrier of a metal precursor, or on a nitride, was checked. As a rough test of energies, one molecule's ligand exchanges in r²SCAN+rVV10 released this share of a whole cycle's measured heat, which includes the film's condensation: 72% for Al₂O₃. These checks, and any counts of repeated searches, are from calculations in our DFT code, another code. On our DFT code's structures for 81 cases, VASP's barriers and energies differed from that code's by a mean 0.016 eV in r²SCAN+rVV10 (1.4% of their mean size), by 0.009 eV or less in HSE06-D3(BJ) and RPBE (under 1%), and by 0.031 eV in rev-vdW-DF2 (3%). In the 38 quickest of 64 cases that were repeated whole, r²SCAN+rVV10's values differed by a median 0.013 eV (1%). But three of those searches ended with another path or site, and had values up to fourfold, or 1.5 eV, apart. RPBE has no dispersion term, so can put a state that dispersion binds, as it does a large adsorbed molecule, far too high. The methods' agreement is therefore also counted without it. A value “on a cluster” is a hybrid's on the slab, corrected to the named method on a cluster that is cut from it, and so isn't independent of that hybrid's."], "members": [{"member": "Cl", "note": "Its own record lists a doubt.", "r²SCAN+rVV10": -0.31, "HSE06-D3(BJ)": -0.19, "rev-vdW-DF2": -0.28, "RPBE": -0.06}, {"member": "NMe₂", "note": "Its own record lists a doubt.", "r²SCAN+rVV10": -0.52, "HSE06-D3(BJ)": -0.38, "rev-vdW-DF2": -0.43, "RPBE": -0.55}], "agreement": {"margin": 0.03, "all methods but RPBE": {"on_each_member's_sign": {"agree": 2, "disagree": 0}, "on_each_pair's_order": {"agree": 1, "disagree": 0}}, "all methods": {"on_each_member's_sign": {"agree": 2, "disagree": 0}, "on_each_pair's_order": {"agree": 1, "disagree": 0}}, "HSE06-D3(BJ) against r²SCAN+rVV10": {"on_each_member's_sign": {"agree": 2, "disagree": 0}, "on_each_pair's_order": {"agree": 1, "disagree": 0}, "mean_difference": 0.13, "mean_absolute_difference_as_percent_of_the_mean_size": 31.3, "mean_absolute_difference_in_changes_between_members_as_percent_of_their_mean_size": 9.5}, "rev-vdW-DF2 against r²SCAN+rVV10": {"on_each_member's_sign": {"agree": 2, "disagree": 0}, "on_each_pair's_order": {"agree": 1, "disagree": 0}, "mean_difference": 0.06, "mean_absolute_difference_as_percent_of_the_mean_size": 14.5, "mean_absolute_difference_in_changes_between_members_as_percent_of_their_mean_size": 28.6}, "RPBE against r²SCAN+rVV10": {"on_each_member's_sign": {"agree": 2, "disagree": 0}, "on_each_pair's_order": {"agree": 1, "disagree": 0}, "mean_difference": 0.11, "mean_absolute_difference_as_percent_of_the_mean_size": 33.7, "mean_absolute_difference_in_changes_between_members_as_percent_of_their_mean_size": 133.3}}}]}